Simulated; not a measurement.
{"formula": "Pr2O2(CO3)", "space_group": "Cmcm", "property": "refractive index and optical absorption", "method": {"name": "r²SCAN by independent particles, moved to HSE06's gap, without excitons, local fields, phonons or spin–orbit coupling", "program": "our DFT code", "known_error": "We have no test with 4f electrons held in the core, and in our tests on 54 other crystals with direct gaps over 1.2 eV, it missed the refractive index measured below the gap by 3% on average."}, "notes": ["The 4f electrons of Pr are held in the core, so every transition from or to them is missing, and the real crystal can absorb light below these onsets.", "Coordinates of k are in the reciprocal axes of the conventional cell.", "The remaining notes are on the crystal's structure and ground state.", "Pr is calculated as trivalent, with its 4f electrons held in the core, so their moment and levels are left out. Its PAW file is pslibrary's, regenerated with an added f projector that was set by agreement with VASP.", "Pr's filled 4f level can really lie above the anions' bands, and narrow the gap greatly.", "The gap in r²SCAN is usually too narrow, unless a real 4f level lies inside it."], "values": {"refractive_index_at_long_wavelengths": 1.86, "electronic_permittivity": 3.46, "refractive_index_at_589_nm": 1.89, "refractive_index_at_589_nm_by_polarisation": {"along a": 1.83, "along b": 1.92, "along c": 1.9}, "birefringence_at_long_wavelengths": 0.085, "birefringence_at_589_nm": 0.09, "abbe_number": 47, "onset_of_direct_absorption_at_1_per_μm_eV": 5.88, "onset_above_band_gap_eV": 0.42, "onset_of_direct_absorption_at_10_per_μm_eV": 6.64, "direct_absorption_at_589_nm_per_μm": 0, "efficiency_of_an_ideal_solar_cell_0.5_μm_thick_by_direct_absorption_percent": 0.0}, "structure": {"cell": {"a": 3.968, "b": 7.125, "c": 15.832}, "sites": [["Pr", "8f", 0, 0.1645, 0.0953], ["C", "4c", 0, 0.4284, 0.25], ["O", "4c", 0, 0.2497, 0.25], ["O", "8f", 0, 0.1646, 0.558], ["O", "8f", 0, 0.4856, 0.6783]], "relaxed_in": "r²SCAN", "starting_structure": "a guess, made by putting other elements into another crystal's structure, and relaxing or resizing it with learned potentials"}, "ground_state": {"method": "r²SCAN", "program": "our DFT code", "energy_above_hull_meV_per_atom": 0, "magnetic_order_without_4f_moments": "none"}, "notes_on_the_results": {"notes": ["Every transition is moved up by 1.11 eV, which makes the least direct gap 5.46 eV, as in HSE06. That is also its band gap.", "The transition across r²SCAN's least direct gap, at a point near k = (0.31, 1, 0), is forbidden or nearly so: its Kane energy 2|p|²/m is under 0.01 eV. The first transition at that point whose mean Kane energy is 1 eV or more lies 1.24 eV higher.", "Direct absorption that is under 1 per μm, but can still matter in a thick piece, begins at the least direct gap of 5.46 eV.", "Some polarisation reaches 1 per μm at 5.80 eV, and at 6.38 eV all of them do, a spread of 0.58 eV. By axis, it is first reached at 6.26 eV along a, 6.38 eV along b and 5.80 eV along c.", "Up to 12 eV, the mean ε₂, smoothed by 0.1 eV, has peaks of 5.3 at 8.2 eV and 6.1 at 9.5 eV.", "The onsets share the error of HSE06's gap. In our tests on crystals other than halides to which it gave 4 to 6 eV, HSE06 missed 14 measured band gaps by 0.4 eV on average, nearly always too narrow, and 28 edges of absorption by as much, either way."]}, "run_times": {"this_property": ["Our DFT code, HSE06 single point with band energies (16 atoms, 30 k-points, bands at 6 k-points): 61 s on 16 vCPUs (AMD EPYC).", "Our DFT code, r²SCAN single point with independent-particle optics, 2 runs (16 atoms, 96 k-points): 32 s (1 k-point for the optics, 48 empty bands) and 5.6 min (69 empty bands, k·p interpolation between the k-points) on 4 vCPUs (Intel Xeon).", "Together these used 41 vCPU-minutes."]}}